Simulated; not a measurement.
{"property": "capture of carriers at a defect's level", "host": "wurtzite GaN", "formula": "GaN", "space_group": "P6_3mc", "defect": "As on a site of N next to Mg on a site of Ga", "symbol": "As_N–Mg_Ga", "level": "(+3/+2)", "series": ["Capture at the levels of As_N–Mg_Ga in wurtzite GaN", "Capture at the (+3/+2) level of As_N in wurtzite GaN, alone and with a neighbouring defect", "Capture at the (+3/+2) level of Mg_Ga in wurtzite GaN, alone and with a neighbouring defect"], "method": "Every value is calculated by DFT, and not measured, in our plane-wave PAW DFT code. Each is under its method's name: the screened hybrid HSE06; DD-r²SCAN, which is r²SCAN with a share of 1/ε∞ = 0.184 of unscreened exact exchange; the middle-range hybrid HISS; or plain r²SCAN, whose gap is too narrow. The cell has 156 sites, on r²SCAN's lattice, with one mean-value k-point and smooth cutoffs centred on 480 eV (HSE06 and HISS) and 510 eV (DD-r²SCAN and r²SCAN). Each charge's start came from a search of many sites, shapes and spins in r²SCAN and HSE06, on an earlier build. HSE06 relaxed those starts. To find two states that a downhill path joins, one charge's structure is then given the other charge and relaxed. Each method relaxed both states at those spins, and followed each along the line through the minima, with closed shells kept unpolarised. Lower electronic states were searched for at both minima's structures, and not at the other points. The points take a looser SCF tolerance than the default, which moved a test's energy by under 0.2 meV. Where the carrier leaves its orbital on the defect, the difference of the two curves is extended as a straight line. Levels have Kumagai and Oba's correction (Phys. Rev. B 89, 195205), and count from that method's own band edges. The ions beyond the cell are added, as a second vibration that a point charge displaces, to the relaxation energies, Huang–Rhys factors, light, barriers and cross-sections. Cross-sections follow Alkauskas, Yan and Van de Walle (Phys. Rev. B 90, 075202), on each method's anharmonic curves. All take HSE06's electron–phonon coupling with the bands within 26 meV of the edge, uncorrected for the cell's charge, and a point charge's Sommerfeld factor at HSE06's harmonic mean mass. That analysis is by our own code. There is no spin–orbit coupling, dispersion term, vibrational entropy or narrowing of the gap by vibrations.", "lab_check": {"result": "This kind missed most of the marks that were set before it was compared with measurements. Only its levels passed. The figures are HSE06's, mostly for Si, Ge and GaN, and no gate oxide or silicon nitride was checked.", "levels": "Passed in HSE06 and DD-r²SCAN, and missed in the other two. 55 of 57 were found, and missed by 0.13 eV on average (10% of the gap), and by up to 0.67. DD-r²SCAN's missed by 0.13, HISS's by 0.18 and r²SCAN's by 0.28. Differences within a host missed by 0.14 eV, which is 90% of their mean size, though those over 0.2 eV had the right sign in 93% of pairs. The only three in oxides (Ga₂O₃ and ZnO) were all about 0.4 eV too shallow (34 to 71% of their depth). HSE06's gaps of GaN and AlN are 8% too narrow, and the other hybrids' 5 to 16% too wide. Oxides' gaps may be further off.", "relaxation_energies": "Missed. 20 were too large by 0.17 eV on average (53% of the measured mean), as an offset and not a factor, and the other hybrids' were larger still. In GaN about 0.07 eV of that comes from how the measured ones are defined. Changes within a host were good to 28%, and those over 0.1 eV had the right sign in 96% of pairs. Ten phonon energies were 37% too low, largely as they leave out the ions beyond the cell.", "light": "Missed. All 16 energies were too low, by 0.45 eV on average (17%; DD-r²SCAN's missed by 12% and HISS's by 11%) and by up to 1.3 in ZnO, though changes over 0.2 eV within a host all had the right sign. Ten widths in GaN were within 11% on average, but their order was unreliable.", "cross_sections": "Missed badly. 30 of 44 got a value. The 16 that release under three times their relaxation energy were off by a median factor of 10, and by up to 10⁵. The other 14 were off by a median factor of about 6,000, and by up to 10¹⁰ or more, nearly all too low, as were all 7 at attractive centres.", "barriers": "Missed. The cross-sections' own had a value for only 11, which missed by 0.02 eV on average, or as much as their size. Of the 16 classical barriers on the curves, 8 were under 0.1 eV, and the rest were 0.12 to 2.3 eV. So a high barrier or a small cross-section here doesn't show that the real capture is slow."}, "known_error": "A random sample, of 69 levels of 25 defects, was repeated in HSE06 in a cell about twice as large, at one k-point. In gaps over 2 eV the levels moved by 0.3% of the gap on average, the relaxation energies by 1.5% of their mean and the barriers by 5% of theirs. In narrower gaps those were 1.3%, 7% and 27%, the last mostly in a few cases. Cross-sections typically moved under twofold, but at worst by over 10⁵ (in Ge). By the later, fuller set of those repeats, about one in nine distances between the minima, and one in seven Huang–Rhys factors, moved by 10% or more. Searching 26 crossings in all coordinates changed their barriers by about 20% of their mean, and lowered 5 by over 0.1 eV. In a small cell, VASP's HSE06 repeated 172 sums of the two relaxation energies to 0.3% of their mean in the wider gaps, and to 0.5% in the narrower. In one more it ended in another electronic state, and was 55% higher. A barrier that rests on an extended curve is rough. Searching 61 defects again, with three times the random moves, found a lower state at 7 of their 183 stable charges (4%).", "definitions": "Q is the mass-weighted distance along the straight line from the higher charge's minimum (x = 0) to the lower's (x = 1). A charge's relaxation energy is its energy at the other's structure above its own minimum. Its phonon energy is from the cell's curvature along Q about that minimum, and its Huang–Rhys factor counts the phonons in its relaxation. A barrier on the curves is the least classical energy at which the two states meet, with the carrier at its band's edge. Tunnelling or a crossing off the line can make a real activation energy far lower, and a repulsive centre's field adds to it. Marcus's is (released − λ)²/4λ, for the mean relaxation energy λ, where the two are within twofold. A capture is inverted if it releases more than the final charge's relaxation energy. Light's energies are vertical ones, between the level and that band's edge. They're given where they lie in the gap and both charges keep the carrier on the defect, and don't show that it glows. A width is at half height, for a Gaussian. It takes one vibration along the line for all those in the cell, and so is narrower than they would give wherever soft and stiff ones both take part. A cross-section is for direct capture by many phonons alone, into one final structure, and is the coefficient over √(3kT/m), with the density-of-states mass. It leaves out capture through excited or hydrogen-like states, other vibrations, Auger capture and light, so a real one can be far larger. The carrier is taken to be in its band, though many oxides trap holes by themselves. A host's atom between the sites, with an empty site beside it, has sometimes just swung aside by about 1 Å, with its bonds whole. A small v is a vacancy.", "notes_with_values_in_HSE06_unless_they_name_another_method": ["Some of these results are doubtful; see the notes after them."], "band_gap_eV": {"HSE06": 3.21, "DD-r²SCAN": 3.69, "HISS": 4.06, "r²SCAN": 2.36}, "level_above_valence_band_eV": {"HSE06": 0.59, "DD-r²SCAN": 0.65, "HISS": 0.8, "r²SCAN": -0.08}, "distance_between_the_minima_u½Å": {"HSE06": 7.22, "DD-r²SCAN": 7.44, "HISS": 7.81, "r²SCAN": 6.71}, "longest_move_of_an_atom_Å": {"HSE06": 0.66, "DD-r²SCAN": 0.68, "HISS": 0.72, "r²SCAN": 0.61}, "part_of_each_relaxation_energy_from_ions_beyond_the_cell_eV": 0.14, "states": [{"charge": 3, "net_spin_μB": 0, "structure_in_HSE06": "One As lies 0.91 Å from a 4-fold site of Ga, with 2 N at 1.98 to 2.02 Å, 1 Ga at 2.45 Å and 1 Mg at 2.49 Å. One Mg lies between the sites, with 6 N at 2.05 to 2.45 Å, 3 Ga at 2.36 to 2.65 Å and 1 As at 2.49 Å. A 4-fold site of N is empty, 1.18 Å from the As and 3.56 Å from the Mg. Those two atoms are 2.49 Å apart.", "relaxation_energy_eV": {"HSE06": 1.16, "DD-r²SCAN": 1.11, "HISS": 1.28, "r²SCAN": 0.79}, "phonon_energy_meV": {"HSE06": 28, "DD-r²SCAN": 28, "HISS": 29, "r²SCAN": 25}, "Huang_Rhys_factor": {"HSE06": 38.0, "DD-r²SCAN": 37.0, "HISS": 40.0, "r²SCAN": 27.0}}, {"charge": 2, "net_spin_μB": 1, "structure_in_HSE06": "One As lies 0.73 Å from a 4-fold site of N, with 1 N at 1.94 Å, 2 Ga at 2.37 to 2.39 Å and 1 Mg at 2.56 Å. One Mg lies between the sites, with 3 N at 1.97 to 2.04 Å, 3 Ga at 2.53 to 2.73 Å and 1 As at 2.56 Å. A 4-fold site of Ga is empty, 1.41 Å from the As and 1.16 Å from the Mg. Those two atoms are 2.56 Å apart. Of the host's other atoms, these have drawn apart: Ga–N from 1.95 to 2.82 Å.", "relaxation_energy_eV": {"HSE06": 1.66, "DD-r²SCAN": 1.82, "HISS": 2.07, "r²SCAN": 1.56}, "phonon_energy_meV": {"HSE06": 20, "DD-r²SCAN": 21, "HISS": 22, "r²SCAN": 20}, "Huang_Rhys_factor": {"HSE06": 76.0, "DD-r²SCAN": 81.0, "HISS": 88.0, "r²SCAN": 72.0}}], "electron_capture": {"reaction": "As_N–Mg_Ga(+3) + e⁻ → As_N–Mg_Ga(+2)", "centre": "attractive", "energy_released_eV": {"HSE06": 2.62, "DD-r²SCAN": 3.04, "HISS": 3.26, "r²SCAN": 2.44}, "barrier_rests_on_an_extended_curve_in": "HSE06, DD-r²SCAN, HISS and r²SCAN", "barrier_on_the_curves_eV": {"HSE06": "0.3 to 0.6, by where the extension begins", "DD-r²SCAN": "0.5 to 0.9, by where the extension begins", "HISS": "0.5 to 0.7, by where the extension begins", "r²SCAN": "0.3 to 0.4, by where the extension begins"}, "Marcus's_barrier_eV": {"HSE06": 0.26, "DD-r²SCAN": 0.42, "HISS": 0.37, "r²SCAN": 0.34}, "emitted_light_eV": {"HSE06": 0.96, "DD-r²SCAN": 1.22, "HISS": 1.18, "r²SCAN": 0.88}, "its_width_at_0_K_eV": {"r²SCAN": 0.36}, "no_cross_section": "The curves give none."}, "hole_capture": {"reaction": "As_N–Mg_Ga(+2) + h⁺ → As_N–Mg_Ga(+3)", "centre": "repulsive", "energy_released_eV": {"HSE06": 0.59, "DD-r²SCAN": 0.65, "HISS": 0.8, "r²SCAN": -0.08}, "Marcus's_barrier_eV": {"HSE06": 0.12, "DD-r²SCAN": 0.11, "HISS": 0.11, "r²SCAN": 0.33}, "absorbed_light_that_frees_the_carrier_eV": {"HSE06": 2.25, "DD-r²SCAN": 2.47, "HISS": 2.88, "r²SCAN": 1.48}, "doubts_on_the_cross_section": "A point charge overstates the repulsion of so heavy or weakly screened a carrier.", "direct_multiphonon_cross_section_at_300_K_cm²": {"HSE06": 1.7e-21, "DD-r²SCAN": 5.4e-21, "HISS": 2.9e-21, "r²SCAN": "under 1e-24"}, "its_range_among_the_hybrids_in_decades": 0.5, "in_HSE06": {"coupling_eV_per_u½Å": 0.034, "coupling_taken_at": "As_N–Mg_Ga(+2)", "Sommerfeld_factor_at_300_K": 7.2e-05, "coefficient_at_300_K_cm³_per_s": 1.7e-14, "cross_section_cm²": {"150 K": "under 1e-24", "450 K": 4.6e-20}, "its_activation_energy_near_300_K_eV": 0.24}}, "agreement_between_methods": {"the_level_lies": {"in the gap's lower half": "HSE06, DD-r²SCAN and HISS", "outside the gap": "r²SCAN"}, "the_electron's_capture_is": {"inverted": "HSE06, DD-r²SCAN, HISS and r²SCAN"}, "the_hole's_capture_is": {"not inverted": "HSE06, DD-r²SCAN, HISS and r²SCAN"}, "range_of_λ_among_the_hybrids_as_percent_of_its_mean": 18}, "atoms_in_HSE06": {"orbital_that_takes_the_carrier": "By Löwdin's projections at x = 0.5 and one k-point, which can make like atoms differ, it has 40% on As1 (mostly p), 17% on N2 (mostly p) and 9% on Ga3 (mostly p), and 4% on the half of the atoms that is furthest from the defect.", "bonds_and_near_distances_that_change_most_Å_from_+3_to_+2": ["N2–As1 2.025 → 3.048", "Ga3–As1 3.066 → 2.391", "Ga5–N1 2.389 → 2.816", "N4–Mg1 2.268 → 2.671", "N6–Mg1 2.449 → 2.825", "N5–Mg1 2.422 → 2.749"], "columns": "atom | place at x = 0, in Å from the defect's middle | move to x = 1, in Å | moments at x = 0 and 1, in μB | Bader charges likewise", "nearest_atoms": ["As1 | -0.27 -0.45 -0.03 | -0.28 -0.21 -0.56 | 0.00 0.45 | 0.38 -0.06", "Mg1 | 1.55 1.12 0.63 | -0.35 -0.27 -0.11 | 0.00 0.02 | 1.69 1.68", "N1 | 1.63 -0.69 -0.55 | -0.24 -0.10 -0.13 | 0.00 0.04 | -1.62 -1.62", "N2 | 0.22 0.13 1.85 | 0.10 0.14 0.33 | 0.00 0.07 | -1.65 -1.78", "N3 | 0.42 2.31 -0.59 | -0.04 -0.06 -0.03 | 0.00 0.04 | -1.76 -1.77", "Ga1 | -1.18 -2.72 0.19 | -0.07 -0.06 0.01 | 0.00 0.04 | 1.49 1.50", "Ga2 | -3.05 0.43 0.12 | -0.01 -0.01 0.04 | 0.00 0.03 | 1.57 1.58", "N4 | 1.87 2.95 1.92 | 0.01 0.04 0.04 | 0.00 0.00 | -1.75 -1.72", "Ga3 | -1.27 -0.62 -2.92 | 0.03 0.02 0.04 | 0.00 0.04 | 1.59 1.52", "Ga4 | 1.94 3.33 -0.08 | -0.02 -0.11 0.08 | 0.00 0.01 | 1.62 1.64", "N5 | 3.40 0.26 1.92 | 0.05 0.00 0.05 | 0.00 0.00 | -1.73 -1.70", "Ga5 | 3.74 0.27 0.01 | 0.08 0.12 0.11 | 0.00 0.00 | 1.59 1.57", "N6 | 3.45 2.09 -0.57 | 0.02 0.02 -0.01 | 0.00 0.00 | -1.71 -1.68", "N7 | -1.26 -2.49 -3.16 | -0.01 -0.02 -0.06 | 0.00 0.06 | -1.66 -1.66"]}, "curves_in_HSE06": {"columns": "x | Q in u½Å | the cell's energy in eV above its own minimum, of As_N–Mg_Ga(+3) | of As_N–Mg_Ga(+2). Brackets mark a point that the curve leaves out, as one charge's electrons are changing their state there or before it, and a dash one that wasn't obtained.", "points": ["-0.49 | -3.51 | 2.687 | –", "-0.40 | -2.86 | 1.468 | –", "-0.29 | -2.09 | 0.633 | –", "-0.22 | -1.58 | 0.313 | (2.079)", "0.00 | 0.00 | 0.000 | (1.516)", "0.17 | 1.20 | 0.093 | 1.078", "0.33 | 2.41 | 0.289 | 0.700", "0.50 | 3.61 | 0.507 | 0.407", "0.67 | 4.81 | 0.704 | 0.196", "0.83 | 6.01 | 0.865 | 0.057", "1.00 | 7.22 | 1.019 | 0.000", "1.27 | 9.19 | 1.475 | 0.255", "1.41 | 10.14 | 1.899 | 0.634", "1.57 | 11.31 | 2.730 | 1.440", "1.72 | 12.42 | 3.936 | 2.648"]}, "host_crystal": {"primitive_cell_Å": ["3.1839 0.0000 0.0000", "-1.5920 2.7574 0.0000", "0.0000 0.0000 5.1846"], "supercell_matrix": [[3, -1, 1], [-2, -3, 2], [1, -2, -2]], "nearest_image_Å": 12.6, "means_over_directions_in_r²SCAN": {"optical_permittivity": 5.43, "static_permittivity": 9.95, "mean_longitudinal_optical_phonon_meV": 91}, "masses_of_one_band_and_valley_in_HSE06": {"electron": {"density_of_states": 0.2, "harmonic_mean": 0.2}, "hole": {"density_of_states": 1.4, "harmonic_mean": 0.51}}}, "notes_on_the_results": {"notes_with_values_in_HSE06_unless_they_name_another_method": ["In As_N–Mg_Ga(+3), Mg has left its site.", "The search for starts, in HSE06 or r²SCAN, met a state well under its own lowest As_N–Mg_Ga(+3), at this charge or another, in which the host had rearranged further or another defect had formed. That state wasn't taken as a start.", "At the other charge's structure As_N–Mg_Ga(+3) has a lower electronic state than the one whose values are given: by 0.06 eV in HSE06 (net spin 0 μB), 0.10 eV in DD-r²SCAN (net spin 0 μB) and 0.09 eV in HISS (net spin 0 μB).", "In As_N–Mg_Ga(+2), Mg has left its site.", "As_N–Mg_Ga(+2) is never the lowest charge (a negative U), by at least 0.15 eV: +3 and 0 are equal at 0.44 eV from the valence band's edge.", "In r²SCAN the search's lowest As_N–Mg_Ga(+2) had a net spin of 3 μB, but that method's values here are at HSE06's spin.", "In HSE06, DD-r²SCAN and HISS the range of the electron's barrier includes an extension from a point at which two orbitals seem to mix, which tends to be too high.", "In HSE06, DD-r²SCAN and HISS the carrier changes its orbital on the defect between the minima. The curves keep to one orbital, so barriers beyond that change are less sure.", "In HSE06, DD-r²SCAN, HISS and r²SCAN an atom moves by over 0.6 Å, so one straight vibration describes the change only roughly.", "In r²SCAN the level lies outside the gap, so one of the two charges would give up its carrier to a band."]}, "run_times": ["HSE06 relaxation and search for lower electronic states in our DFT code, 3 runs (156 atoms): 27 to 51 s each on one H100.", "HSE06 in our DFT code: both charges' relaxations, the points of both curves, and the searches for lower electronic states (156 atoms): 252 s on one H100.", "HSE06 relaxation of the perfect supercell, and band edges in the primitive cell, in our DFT code (156 atoms): 19 s on one H200.", "HSE06 electron–phonon couplings with the band edges in our DFT code (156 atoms): 126 s on one H100.", "DD-r²SCAN in our DFT code: both charges' relaxations, the points of both curves, and the searches for lower electronic states (156 atoms): 323 s on one H100.", "DD-r²SCAN relaxation of the perfect supercell, and band edges in the primitive cell, in our DFT code (156 atoms): 17 s on one H200.", "HISS in our DFT code: both charges' relaxations, the points of both curves, and the searches for lower electronic states (156 atoms): 391 s on one H100.", "HISS relaxation of the perfect supercell, and band edges in the primitive cell, in our DFT code (156 atoms): 28 s on one H200.", "r²SCAN in our DFT code: both charges' relaxations, the points of both curves, and the searches for lower electronic states (156 atoms): 1,310 s on 32 vCPUs (AMD EPYC 9755).", "r²SCAN relaxation of the perfect supercell, and band edges in the primitive cell, in our DFT code (156 atoms): 12 s on one H200."]}